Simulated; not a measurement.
{"formula": "Na3CrZr2S6", "space_group": "C2/m", "property": "Bader charges", "method": {"name": "r²SCAN, with Bader's analysis of the density", "program": "our DFT code", "known_error": "In our tests on over 100 crystals, our DFT code's and VASP's mean charges of an element differed by 0.01 e in the median, and by about 0.3 e at most, in perchlorates, where our DFT code's match a calculation with all the electrons."}, "notes": ["A Bader charge is not an oxidation state: in a salt it's usually smaller, and in an alloy it also counts how the atoms share the space.", "Our own script averages the atoms' charges, and gives any maximum of the density on a bond between two like atoms of a non-metal or metalloid to those atoms.", "Electrons between the atoms, as in an electride, count as an atom's unless the density has a maximum there.", "The remaining notes are on the crystal's structure and ground state.", "Without a U, r²SCAN can turn an insulating sulfide or selenide with moments into a metal, as r²SCAN did GaV₄S₈ in our tests, though most such metals had no gap in HSE06 either.", "r²SCAN can give a metal moments that are too large, or that the real one lacks, and can choose the wrong order.", "r²SCAN puts the magnetic metals Cr, Fe and Co too low in energy beside many of their compounds, so this crystal's energy above the hull may be too high."], "caution": "The crystal's structure or ground state is in some doubt; see the notes after the results.", "structure": {"cell": {"a": 6.389, "b": 11.157, "c": 6.952, "beta": 107.23}, "sites": [["Na", "2a", 0, 0, 0], ["Na", "4g", 0, 0.3355, 0], ["Cr", "2d", 0, 0.5, 0.5], ["Zr", "4h", 0, 0.1718, 0.5], ["S", "4i", 0.247, 0, 0.7104], ["S", "8j", 0.2434, 0.334, 0.7244]], "relaxed_in": "r²SCAN", "starting_structure": "a calculated one from the Alexandria database"}, "values": {"mean_charges_e": {"Na": 0.86, "Cr": 1.27, "Zr": 2.09, "S": -1.34}, "mean_basin_volumes_Å3": {"Na": 8.9, "Cr": 11.3, "Zr": 13.0, "S": 28.8}}, "ground_state": {"method": "r²SCAN", "program": "our DFT code", "energy_above_hull_meV_per_atom": 35, "magnetic_order": "ferromagnetic", "kind_of_order_is_decided_in_this_method": false}, "notes_on_the_results": {"notes": ["The remaining notes are on the crystal's structure and ground state.", "The magnetic order is undecided, since the lowest states are too close to rank with confidence."]}, "run_times": {"this_property": ["Our DFT code, r²SCAN single point with Bader charges (12 atoms, 450 k-points, spin-polarised): 65 s on 16 vCPUs (Intel Xeon)."]}}